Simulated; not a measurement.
{"material": "anatase TiO₂ with 1 La for Ti and 1 interstitial Li in 8 formula units, in the lowest arrangement found, stress-free", "wanted": "its permittivity, soft modes and gap, as a capacitor's dielectric", "series": ["anatase TiO₂ with 1 M for Ti and 1 interstitial Li in 8 formula units, in the lowest arrangement found, stress-free: M changes", "anatase TiO₂ with 1 La for Ti in 8 formula units, made neutral, in the lowest arrangement found, stress-free: what makes it neutral changes", "anatase TiO₂ with n times 1 La for Ti and 1 interstitial Li, in the lowest arrangement found, stress-free: the share changes"], "method": "Plane-wave PAW DFT in VASP 6.6.1 (a patched build, r10), at 0 K and without spin, in a neutral periodic cell, Ti₇LaLiO₁₆. It has a cutoff of 600 eV, mostly the GW potentials, a correction for Pulay stress, and 8 k-points, moved a quarter of a step off Γ. The learned potential PET-MAD relaxed all 4 distinct arrangements of the added and missing atoms. It then searched for distortions from 37 shaken starts, and PBEsol relaxed its lowest 3 minima and went on from the lowest. Each functional relaxed the atoms and the lattice itself, and went on downhill wherever a vibration at Γ was unstable, alone or with a strain, whose stiffness was taken from the learned potential. So only distortions with this cell's period were tried. Force constants are by central differences: along all 72 directions in PBEsol, and along the soft and polar ones (16 in r²SCAN+rVV10 and 25 in the LDA) in the others, with PBEsol's between the rest. Optical permittivities and Born charges are by perturbation theory, which VASP doesn't have for meta-GGAs. So each permittivity that is labelled r²SCAN+rVV10 has that functional's structure and forces, but PBEsol's optical part and Born charges on that structure. For fields of 1 MV/cm, the atoms are relaxed at fixed strain under the field's forces on their zero-field Born charges, with the symmetry that the field leaves. Gaps are on a finer mesh through Γ. A hybrid's is for the r²SCAN+rVV10 structure, as PBEsol's gap there plus the hybrid's change from it on a coarse mesh. The dielectric-dependent hybrid is PBE0 with its share of exact exchange set to 1 over PBEsol's mean optical permittivity there.", "definitions": "Permittivities are relative and at fixed strain, for one domain with classical ions at 0 K, and have no part from moving walls, hopping defects or carriers. a, b and c are the conventional axes of the ideal anatase structure, as this cell deforms them. Where it shears them, values along a, b and c are along the three perpendicular directions that lie nearest to them. A mean is a third of the trace. A numerical range is for every force constant being 0.1 eV/Å² stiffer or softer, and a permittivity is given as over a value where a direction that carries a dipole is too flat to resolve. The permittivity between two fields is the change in electric displacement over the change in field, each applied to the relaxed cell. An axis's soft mode is the lowest transverse vibration that gives at least a tenth of the ions' permittivity along it, or else the one that gives most. Where several give about a tenth, a slight change in the forces can change which that is. A negative frequency is an imaginary one. A polar distortion is one that allows a polarisation which the ions on their ideal sites wouldn't, and may be only a dopant's off-centring. Shifts are from the nearest ideal sites, less the anions' mean shift. Their polarisation has no part from the electrons, and includes that of the atoms that move around a dopant or vacancy, which isn't ferroelectricity. Space groups hold within 0.012 Å, and coordinations are Hoppe's effective ones. A cell's framework is the bonds of the cations on Ti's sites, up to 1.3 times each one's mean length. The cell counts as its phase while it keeps most of the ideal framework's bonds, gains few others, and keeps roughly its shape, so it may be tilted, distorted, or rebuilt around a dopant.", "known_errors": ["Against measurements, where the first method is judged by marks that were set beforehand. In these checks alone, a cell with any polar distortion counts as having a 1/ε of 0, since none of the measured crystals is ferroelectric.", "1/ε of rutile, anatase, SnO₂ and GeO₂ at room temperature, in r²SCAN+rVV10, PBEsol and the LDA: 7 values are off by a mean 27%, 31% and 21%, or with signs −23%, −31% and −19% (mark 20%). That misses.", "1/ε of rutile, titanates and BaZrO₃ under 50 K, in r²SCAN+rVV10, PBEsol and the LDA: 6 values are off by a mean 32%, 49% and 31%, or with signs −27%, −49% and −2.7% (mark 20%). That misses.", "1/ε between undoped oxides or their axes, in r²SCAN+rVV10, PBEsol and the LDA: 20 changes are off by 23%, 24% and 26% of their mean size (mark 50%); the sign is right in 20, 20 and 20 of 20 (mark 80%). That passes. Scored again afterwards, with each polar cell's own permittivity: 20 changes are off by 24%, 26% and 26% of their mean size; the sign is right in 20, 19 and 20 of 20.", "1/ε with doping or alloying, in rutile, perovskites and MgO, where Al in rutile has only a sign, in r²SCAN+rVV10, PBEsol and the LDA: 7 changes are off by 132%, 122% and 136% of their mean size (mark 50%); the sign is right in 8, 5 and 7 of 10 (mark 80%). That misses. Scored again afterwards, with each polar cell's own permittivity: 7 changes are off by 62%, 72% and 63% of their mean size; the sign is right in 8, 6 and 7 of 10.", "SrTiO₃'s permittivity between ±1 MV/cm at room temperature, from a fit that is probably extrapolated, and which of two directions in rutile a field lowers more, in r²SCAN+rVV10, PBEsol and the LDA: 1 value is off by 39%, 54% and 17%, or with signs 39%, 54% and 17% (mark 30%); the sign is right in 1, 1 and 1 of 1 (mark 100%). That misses.", "Undoped oxides' soft modes at room temperature, in r²SCAN+rVV10, PBEsol and the LDA: 11 values are off by a mean 17%, 27% and 15%, or with signs −14%, −27% and −9% (mark 15%). That misses.", "Undoped oxides' lattice constants at room temperature, in r²SCAN+rVV10, PBEsol and the LDA: 12 values are off by a mean 0.2%, 0.3% and 1.2%, or with signs −0.2%, −0.3% and −1.2% (mark 0.5%). That passes.", "Undoped oxides' optical permittivity, which for the first method is PBEsol's on its structure, in r²SCAN+rVV10, PBEsol and the LDA: 7 values are off by a mean 15%, 16% and 15%, or with signs 15%, 16% and 15% (mark 10%). That misses.", "Undoped oxides' gaps, mostly optical ones, in HSE06, the dielectric-dependent hybrid, r²SCAN+rVV10, PBEsol and the LDA: 18 values are off by a mean 8%, 6%, 29%, 42% and 40%, or with signs −2.6%, 3.0%, −29%, −42% and −40% (mark 10%); 11 changes are off by 38%, 20%, 38%, 48% and 43% of their mean size (mark 50%); the sign is right in 10, 11, 10, 9 and 10 of 11 (mark 80%). That passes.", "A ferroelectric cell's permittivity is that of one frozen domain. So a dopant or strain that makes it more polar can lower it here, and yet raise it at room temperature, by bringing the Curie point nearer. No such permittivity has a check against measurements.", "A finer k-mesh moved a soft mode's force constant by up to 0.1 eV/Å² in rutile, anatase and SrTiO₃, which is about 3% of a permittivity of 100, and 30% of one of 1,000. Equivalent axes can differ by as much. Four cases were repeated whole on finer meshes, which moved their gaps by under 1%.", "In the first 63 repeats in Quantum ESPRESSO, with other potentials, PBEsol's 1/ε differed by a median 3%. Soft crystals differed more: KTaO₃'s permittivity was about 330 here and 2,500 there, and BaO's 109 and 75.", "A doped cell is one arrangement, and not an average over them. So the arrangement, and the cell's shape, can decide the sign of a change, and of a trend with the share.", "The learned potential slightly favours polar forms. Of the first 135 cells that were searched again from another seed, two ended lower, by 1 and 4 meV per formula unit. "], "doubts": ["Some of these results are doubtful; see the notes after them."], "static_permittivity_along_a_b_c": {"r²SCAN+rVV10": [49.1, 31.8, 23.6], "PBEsol": [54.2, 33.3, 24.7], "LDA": [51.9, 34.7, 25.1]}, "mean_static_permittivity": {"r²SCAN+rVV10": 34.8, "PBEsol": 37.4, "LDA": 37.2}, "principal_static_permittivities": {"r²SCAN+rVV10": [22.0, 32.0, 50.5], "PBEsol": [22.9, 33.5, 55.8], "LDA": [23.7, 34.8, 53.3]}, "optical_permittivity_along_a_b_c": {"PBEsol on the r²SCAN+rVV10 structure": [5.82, 5.87, 5.49], "PBEsol": [5.8, 5.87, 5.49], "LDA": [6.02, 6.06, 5.59]}, "along a (the most polarisable axis in PBEsol)": {"static_permittivity's_numerical_range": {"r²SCAN+rVV10": [47.9, 50.5], "PBEsol": [52.7, 56.1], "LDA": [50.7, 53.4]}, "permittivity_between_fields_of_±1_MV_per_cm": {"r²SCAN+rVV10": 49.7, "PBEsol": 55.4, "LDA": 54.1}, "polarisation_gained_in_each_field_uC_per_cm2": {"r²SCAN+rVV10": [4.04, 4.59], "PBEsol": [4.33, 5.3], "LDA": [5.04, 4.35]}, "energy_stored_in_each_field_J_per_cm3": {"r²SCAN+rVV10": [1.98, 2.34], "PBEsol": [2.1, 2.72], "LDA": [2.65, 2.14]}}, "soft_mode_along_a_b_c_per_cm": {"r²SCAN+rVV10": [177, 249, 354], "PBEsol": [64, 242, 342], "LDA": [210, 232, 276]}, "its_share_of_the_ions'_permittivity": {"r²SCAN+rVV10": [0.14, 0.24, 0.16], "PBEsol": [0.1, 0.26, 0.16], "LDA": [0.21, 0.14, 0.13]}, "the_cell's_lowest_and_highest_optical_vibration_per_cm": {"PBEsol": [55, 845]}, "gap_eV": {"r²SCAN+rVV10": 2.19, "PBEsol": 1.83, "LDA": 1.72, "HSE06": 3.33, "dielectric-dependent hybrid": 3.39}, "dielectric-dependent_hybrid's_share_of_exact_exchange": 0.175, "space_group": {"r²SCAN+rVV10": "P1, with a polar distortion", "PBEsol": "P1, with a polar distortion", "LDA": "P1, with a polar distortion"}, "a_b_c_A": {"r²SCAN+rVV10": [3.891, 3.801, 10.228], "PBEsol": [3.891, 3.799, 10.21], "LDA": [3.838, 3.761, 10.158]}, "angles_deg": {"r²SCAN+rVV10": [89.6, 90.4, 90.0], "PBEsol": [89.6, 90.3, 90.0], "LDA": [89.8, 90.2, 89.9]}, "volume_per_formula_unit_A3": {"r²SCAN+rVV10": 37.81, "PBEsol": 37.72, "LDA": 36.66}, "mean_polar_shift_of_Ti_along_a_b_c_A": {"r²SCAN+rVV10": [-0.028, -0.032, -0.066], "PBEsol": [-0.029, -0.031, -0.065], "LDA": [-0.022, -0.016, -0.071]}, "polarisation_of_the_ions'_shifts_by_formal_charges_uC_per_cm2": {"r²SCAN+rVV10": 12.2, "PBEsol": 12.2, "LDA": 12.6}, "what_explains_them_in_r²SCAN+rVV10": {"by_element": {"La": {"mean_bond_A": 2.35, "shortest_bond_A": 2.263, "coordination": 5.7, "largest_shift_A": 0.04, "mean_PBEsol_born_charge_along_a_b_c_e": [4.4, 3.92, 4.94]}, "Ti": {"mean_bond_A": 1.937, "shortest_bond_A": 1.742, "coordination": 5.5, "largest_shift_A": 0.33, "mean_PBEsol_born_charge_along_a_b_c_e": [5.95, 6.03, 5.3]}, "O": {"largest_shift_A": 0.82, "mean_PBEsol_born_charge_along_a_b_c_e": [-2.93, -2.93, -2.68]}, "Li": {"mean_bond_A": 1.928, "shortest_bond_A": 1.89, "coordination": 5.0, "largest_shift_A": 0.23, "mean_PBEsol_born_charge_along_a_b_c_e": [0.87, 0.8, 0.86]}}, "framework's_bonds": {"ideal": 48, "lost": 1, "new": 0}, "valence_edge": {"over_the_mean_potential_at_the_oxygen_cores_eV": 122.57, "elements'_shares": {"O": 0.94, "Ti": 0.06}}, "conduction_edge": {"over_the_mean_potential_at_the_oxygen_cores_eV": 124.76, "elements'_shares": {"Ti": 0.96}}}, "changes": {"from": "anatase TiO₂, stress-free", "1000 over the mean static permittivity": {"r²SCAN+rVV10": 7.7, "PBEsol": 7.4, "LDA": 4.4, "methods_agree_on_the_sign": "yes"}, "the permittivity between fields of ±1 MV/cm along the most polarisable axis": {"r²SCAN+rVV10": -7.6, "PBEsol": -7.2, "LDA": 1.0, "methods_agree_on_the_sign": "too close to tell"}, "the gap, in eV": {"r²SCAN+rVV10": -0.36, "PBEsol": -0.31, "LDA": -0.39, "HSE06": -0.36, "dielectric-dependent hybrid": -0.11, "methods_agree_on_the_sign": "yes"}}, "r²SCAN+rVV10_structure": {"cell_A": [[3.891, 3.801, 0.003], [3.89, -3.801, -0.029], [0.032, -0.038, -10.227]], "fractional_positions": {"La": "0.0066 0.5024 0.4952", "Ti": "0.5022 0.0020 0.5292; 0.2423 0.2572 0.2286; 0.0075 0.0020 0.0020; 0.2310 0.7315 0.7689; 0.7352 0.2361 0.7662; 0.7295 0.7701 0.2299; 0.5123 0.5026 0.0021", "O": "0.0072 0.4930 0.2666; 0.0029 0.5029 0.7400; 0.0007 0.0017 0.8093; 0.5011 0.9970 0.2096; 0.2439 0.2569 0.0319; 0.3047 0.1955 0.4209; 0.5039 0.0041 0.7362; 0.0021 0.9973 0.1914; 0.2689 0.7729 0.5836; 0.2676 0.7643 0.9672; 0.5022 0.5001 0.8092; 0.7323 0.2362 0.5782; 0.7588 0.7427 0.0306; 0.6973 0.8028 0.4245; 0.7352 0.2319 0.9674; 0.5039 0.4967 0.1913", "Li": "0.5007 0.0000 0.0200"}}, "notes_on_the_results": {"doubts": ["In r²SCAN+rVV10, PBEsol and the LDA the cell is polar, so its permittivity may be a frozen ferroelectric's, and far from that at room temperature."]}, "run_times": ["a search with the learned potential PET-MAD (25 atoms): 112 s on 16 vCPUs (AMD EPYC).", "PBEsol relaxation in VASP, 4 runs (25 atoms): 172 to 301 s each on 16 vCPUs (AMD EPYC).", "PBEsol forces on displaced atoms in VASP, 6 runs (25 atoms): 1,079 to 1,662 s each on 16 vCPUs (AMD EPYC, Intel Xeon).", "r²SCAN+rVV10 relaxation in VASP (25 atoms): 1,132 s on 16 vCPUs (AMD EPYC).", "PBEsol permittivity and Born charges by perturbation theory in VASP, 2 runs (25 atoms): 752 to 952 s each on 16 vCPUs (AMD EPYC).", "r²SCAN+rVV10 forces on displaced atoms in VASP, 6 runs (25 atoms): 649 to 1,286 s each on 16 vCPUs (AMD EPYC, Intel Xeon).", "r²SCAN+rVV10 relaxation under constant forces in VASP, 2 runs (25 atoms): 1,128 to 1,257 s each on 16 vCPUs (AMD EPYC).", "r²SCAN+rVV10 levels on a fine mesh in VASP (25 atoms): 534 s on 16 vCPUs (AMD EPYC).", "PBEsol relaxation under constant forces in VASP, 2 runs (25 atoms): 155 to 268 s each on 16 vCPUs (AMD EPYC, Intel Xeon).", "PBEsol levels on a fine mesh in VASP, 2 runs (25 atoms): 244 to 490 s each on 16 vCPUs (AMD EPYC).", "LDA relaxation in VASP (25 atoms): 470 s on 16 vCPUs (AMD EPYC).", "LDA forces on displaced atoms in VASP, 5 runs (25 atoms): 312 to 713 s each on 16 vCPUs (AMD EPYC, Intel Xeon).", "LDA permittivity and Born charges by perturbation theory in VASP (25 atoms): 541 s on 16 vCPUs (AMD EPYC).", "LDA relaxation under constant forces in VASP, 2 runs (25 atoms): 243 to 257 s each on 16 vCPUs (AMD EPYC, Intel Xeon).", "LDA levels on a fine mesh in VASP (25 atoms): 289 s on 16 vCPUs (AMD EPYC).", "HSE06 single point in VASP (25 atoms): 799 s on 32 vCPUs (AMD EPYC).", "dielectric-dependent hybrid single point in VASP (25 atoms): 643 s on 32 vCPUs (AMD EPYC)."]}